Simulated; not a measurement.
{"formula": "MgBeSe2", "space_group": "I-42d", "property": "point defect", "of": {"defect": "interstitial H"}, "method": {"name": "r²SCAN supercell at one k-point, searched from several starting structures in PBEsol, corrected for its size, and set against HSE06's band edges", "program": "VASP 6.6.1, with our DFT code for the band edges and the permittivity, and pydefect 0.10.1 for the correction", "known_error": "Hydrogen's levels were 0.07 eV from measured ones on average in eight semiconductors, though in wide gaps it came out deep where a shallow state is also seen; formation energies were 0.5 eV off for Schottky and Frenkel pairs, nearly all in halides, and a like calculation of neutral oxygen vacancies was 0.8 eV off."}, "notes": ["Charges from +1 to −1 were calculated, in a supercell of 48 atoms whose images lie 10.4 Å apart. There, at one mean-value k-point, away from Γ, VASP relaxed ten defect structures with PBEsol, and then, with r²SCAN, the best at each charge that the defect held. A relaxation stops, often at its first step in the second functional, once it is predicted to gain under 4 meV more in the first or 8 meV in the second, and that gain is counted. One that runs out of steps may have up to 50 meV left. The size correction (after Kumagai and Oba) uses a static permittivity of 7.5 to 7.7 by axis.", "H₂ is taken as no richer than at 1000 K and 1 bar, and all else is at 0 K.", "Only its likeliest places were calculated, so a lower one may have been missed. Only the nearest neighbours are listed, so longer bonds may be left out. HSE06 often makes so wide a gap too narrow, by a few tenths of an eV or, in the widest, by over 2 eV, so levels may lie further from one edge or both than is given, and one just inside the true gap may be missed. The edges' error also passes into the formation energies of charged states, and of those with a shallow or localised carrier.", "The remaining notes are on the crystal's structure and ground state.", "The gap in r²SCAN is typically 20 to 30% too narrow, by our tests."], "structure": {"cell": {"a": 5.644, "c": 10.715}, "sites": [["Mg", "4a", 0, 0, 0], ["Be", "4b", 0, 0, 0.5], ["Se", "8d", 0.2962, 0.25, 0.125]], "relaxed_in": "r²SCAN", "starting_structure": "a calculated one from the Alexandria database"}, "values": {"host_band_gap_eV": 3.65, "stable_charges": [1, -1], "transition_levels": [{"charges": "+1/-1", "above_valence_band_eV": 1.68, "below_conduction_band_eV": 1.97}], "formation_energy_with_fermi_level_at_valence_band_top_eV": {"+1": 0.48, "-1": 3.84}, "formation_energy_with_fermi_level_in_mid_gap_eV": 2.01, "growth_for_these_energies": {"favours_the_defect": "most", "chemical_potentials_from_elements_at_0_K_eV": {"H": -0.71}, "in_equilibrium_with": ["H₂ gas at 1000 K and 1 bar"]}}, "ground_state": {"method": "r²SCAN", "program": "our DFT code", "energy_above_hull_meV_per_atom": 44, "magnetic_order": "none"}, "notes_on_the_results": {"notes": ["Aligned by the mean electrostatic potential, HSE06's valence-band top lies 0.34 eV below r²SCAN's, and its conduction-band bottom 0.06 eV above r²SCAN's, whose gap is 3.26 eV with the supercell's settings. Unless it is said below, a deep level stays put while those edges move, so its depth changes by that edge's shift.", "The level (+1/−1) takes more than one electron at once (negative U), and there the charge 0 lies 0.44 eV higher with its hole self-trapped (and its self-interaction taken out).", "At a charge of +1, it has 1 Se at 1.50 Å. At a charge of −1, it has 1 Be at 1.42 Å and 2 Mg at 2.01 to 2.06 Å, and one Be atom has moved 1.1 Å towards it.", "The following capture's numbers are only for information, and aren't settled, since one of its two states is never stable. At a charge of 0 the defect can capture an electron from the conduction-band bottom, which frees 2.41 eV. The atoms then move, by 3.8 amu^½ Å in mass-weighted distance, and give 0.62 eV to phonons, so the emission peaks at 1.79 eV. Of that relaxation, 0.19 eV is the correction for the cell's size, mostly for the ions' polarisation beyond it. The motion and its forces are only those within the cell. By the forces that set off that motion, the phonons' mean energy is 36 meV, and so the Huang–Rhys factor is 17. That makes the band 0.35 eV wide at half its height in the cold, and 0.45 eV at 300 K. The two states' parabolas cross 1.3 eV up, which is the classical barrier to capture without light. Any error in HSE06's gap passes into these energies. This capture is at the level (0/−1), 1.24 eV above the valence-band top and 2.41 eV below the conduction-band bottom. That isn't among the levels above, since the state at a charge of 0 misses being stable by 0.44 eV where it comes nearest. In that state the hole traps itself. 68% of its orbital is on one Se, with 10% on another Se nearby. The first Se's bond to Be, of 2.18 Å, lengthens by 0.06 Å, and its 2 bonds to Mg, of 2.49 Å, lengthen by 0.09 Å. The Se moves 0.31 Å relative to those neighbours.", "With the Fermi level at the valence-band top, the formation energy is 2.60 eV at a charge of 0. By these runs that charge is never stable."]}, "run_times": {"this_property": ["Our DFT code, r²SCAN single point (8 atoms, 75 k-points): 3 s on 4 vCPUs (Intel Xeon 6975P-C).", "Our DFT code, HSE06 single point with band energies (8 atoms, 32 k-points, bands at 1 k-point): 23 s on 16 vCPUs (AMD EPYC).", "Our DFT code, r²SCAN single point with band energies (8 atoms, 5×5×5 k-mesh, bands at 4 k-points): 10 s on 4 vCPUs (AMD EPYC).", "Our DFT code, r²SCAN DFPT Γ-point phonons, permittivity and Born charges with their ground state (8 atoms, 75 k-points, further k-points of its own for the field's response): 20 s on 16 vCPUs (AMD EPYC).", "pydefect, finite-size charge corrections, 19 runs: 3 to 4 s each on 4 vCPUs (AMD EPYC), summing to 58 s.", "Its runs, timed or not, include those on the perfect crystal, and any on an element, but not those behind its hull of competing phases."]}}